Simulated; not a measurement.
{"formula": "La6MoO12", "space_group": "R-3", "property": "Seebeck coefficient against doping and temperature", "of": {"carriers": "electrons"}, "method": {"name": "Boltzmann equation at a constant relaxation time, on HSE06's bands with spin–orbit coupling, as our own script fitted them to its levels and r²SCAN's", "program": "The DFT code and BoltzTraP2 26.3.1"}, "notes": ["BoltzTraP2 interpolated the bands from 48 k-points that symmetry leaves distinct, and misses further points near the edges by about 4 meV.", "Each mass is that of one parabolic band with as many electrons and the same conductivity or Seebeck coefficient.", "The values without an axis are for grains of all orientations side by side.", "While one sign of carrier conducts, the coefficient depends on how the relaxation time changes with energy, and not on its length. The second set of values has scattering in proportion to the density of states, which in doped crystals missed measurements by more, nearly always falling short, and sometimes had the wrong sign.", "The highest power factor is sought among the dopings of 10¹⁷ to 10²¹ per cm³ that give the coefficient the carriers' own sign, and leave the Fermi level within 0.5 eV of the gap.", "Doping only moves the Fermi level in the static crystal's bands, which is crude at 10²¹ per cm³. Phonon drag and polarons are left out, and whether the crystal can be so doped or so heated isn't calculated.", "The remaining notes are on the crystal's structure and ground state.", "The gap in r²SCAN is typically 20 to 30% too narrow, by our tests."], "caution": "Some of these results are doubtful; see the notes after them.", "structure": {"cell": {"a": 10.294, "c": 9.939}, "sites": [["La", "18f", 0.0482, 0.2566, 0.6486], ["Mo", "3a", 0, 0, 0], ["O", "18f", 0.0375, 0.2277, 0.4046], ["O", "18f", 0.0403, 0.1754, 0.8939]], "relaxed_in": "r²SCAN", "starting_structure": "a calculated one from the Alexandria database"}, "values": {"net_doping_per_cm3": [1e+18, 1e+19, 1e+20, 1e+21], "seebeck_coefficient_microvolt_per_K": {"300 K": [-753, -554, -355, -149], "600 K": [-780, -582, -383, -179], "900 K": [-802, -603, -404, -202]}, "seebeck_coefficient_with_scattering_by_density_of_states_microvolt_per_K": {"300 K": [-752, -554, -355, -155], "600 K": [-787, -588, -389, -187], "900 K": [-807, -609, -410, -208]}, "seebeck_coefficient_by_axis_microvolt_per_K": {"a": {"300 K": [-765, -566, -367, -162], "600 K": [-786, -588, -389, -184], "900 K": [-805, -606, -408, -205]}, "c": {"300 K": [-740, -541, -342, -135], "600 K": [-773, -575, -376, -172], "900 K": [-797, -599, -400, -198]}}, "conductivity_over_relaxation_time_1e18_per_ohm_m_s": {"300 K": [0.0016, 0.016, 0.16, 1.4], "600 K": [0.00085, 0.0085, 0.084, 0.74], "900 K": [0.00055, 0.0055, 0.054, 0.49]}, "conductivity_over_relaxation_time_by_axis_1e18_per_ohm_m_s": {"a": {"300 K": [0.0013, 0.013, 0.13, 1.1], "600 K": [0.00071, 0.0071, 0.07, 0.63], "900 K": [0.00047, 0.0047, 0.046, 0.42]}, "c": {"300 K": [0.0023, 0.023, 0.23, 1.9], "600 K": [0.0011, 0.011, 0.11, 0.96], "900 K": [0.00071, 0.0071, 0.07, 0.62]}}, "fermi_level_above_the_conduction_band_bottom_eV": {"300 K": [-0.19, -0.13, -0.07, -0.01], "600 K": [-0.42, -0.3, -0.18, -0.06], "900 K": [-0.66, -0.48, -0.3, -0.12]}, "conductivity_mass_in_electron_masses": {"300 K": [17, 17, 18, 20], "600 K": [33, 33, 34, 38], "900 K": [52, 52, 52, 58]}, "seebeck_mass_in_electron_masses": {"300 K": [7.5, 7.4, 7.3, 6.1], "600 K": [4.6, 4.6, 4.6, 4.0], "900 K": [3.6, 3.6, 3.6, 3.3]}, "highest_power_factor_over_relaxation_time_1e10_W_per_m_K2_s": {"300 K": 3.4, "600 K": 2.4, "900 K": 2.0}, "doping_at_that_power_factor_per_cm3": {"300 K": 6e+20, "600 K": 8e+20, "900 K": 1e+21}, "seebeck_coefficient_at_that_power_factor_microvolt_per_K": {"300 K": -199, "600 K": -204, "900 K": -206}, "gap_of_these_bands_eV": 3.7}, "ground_state": {"method": "r²SCAN", "program": "dft", "energy_above_hull_meV_per_atom": 8, "magnetic_order": "none"}, "notes_on_the_results": {"notes": ["The electrons are so heavy that they may hop rather than move in bands, which the calculation assumes.", "The bands are r²SCAN's, corrected by a fit to HSE06's own levels at 36 k-points. Near the edges the fit misses a point that is left out of it by about 2 meV, on average.", "The bands have a gap of 3.70 eV, against a gap of 2.77 eV in r²SCAN with spin–orbit coupling. HSE06 places f bands only roughly, so these results would be unreliable if the narrow f bands of La lay near a band edge, which this calculation doesn't tell.", "Within 0.3 eV of their bottom, the conduction bands have minima at the zone-boundary point k = (0.5, 0.5, 0) (one valley), at the zone-boundary point k = (0, 1, 0.5) (one valley, 0.11 eV higher) and at the zone-boundary point k = (0, 1, 0.5) (one valley, 0.21 eV higher). Here k is in the reciprocal axes of the conventional cell. Valleys with a barrier of under 15 meV between them count as one."], "on_the_method": {"known_error": "In our only tests with gaps over 1 eV in r²SCAN, on three oxides and TiCoSb, whose gaps reach 2.2 eV, it fell short of all 14 measured coefficients, typically by a third."}}, "run_times": {"this_property": ["r²SCAN+SOC single point with band energies, 3 runs (19 atoms, 54 k-points): from 20 s (bands at 6 k-points) to 52 s (bands at 58 k-points) on 16 vCPUs (AMD EPYC), summing to 1.8 min.", "Gaussian-process model of a hybrid's correction to the bands, 3 runs: 1 to 2 s each on 4 vCPUs (AMD EPYC), summing to 5 s.", "HSE06+SOC single point with band energies, 4 runs (19 atoms, 3×3×3 k-mesh, light settings): from 90 s to 1.9 min (both of those: bands at 6 k-points) on 32 vCPUs (AMD EPYC), summing to 7.1 min.", "BoltzTraP2, band interpolation and Boltzmann transport (19 atoms, 18 bands, 48 irreducible k-points): 5 s on 4 vCPUs (AMD EPYC).", "BoltzTraP2, band interpolation and search for valleys (19 atoms, 18 bands, 48 irreducible k-points): 3 s on 4 vCPUs (AMD EPYC).", "Together these used 4.3 vCPU-hours."]}}